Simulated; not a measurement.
{"formula": "Na4Mn3TiS8", "space_group": "R-3m", "property": "magnetic ground state among collinear orders", "method": {"name": "r²SCAN", "program": "dft", "known_error": "On metals of V to Ni other than oxides and halides in our tests, it told rightly whether a magnet has a net moment or is an antiferromagnet in 82 of 96, made strong magnets' net moments 14% too large on average, and gave moments to 13 of 22 that have no magnetic order. Its competing phases and elements may have used any of our builds. Put on one zero, their energies agreed within 0.13 meV per atom in nine of ten, but about one magnetic run in fifty ended in another state."}, "notes": ["The moments are spins alone, and a site's is that within a sphere whose radius is about 0.4 of its atom's shortest bond.", "A label such as S2 counts that element's sites, in the structure's order.", "The polarisation is averaged over about 0.1 eV.", "Moments that are too large can reverse the polarisation's sign, as they do in iron.", "In our tests r²SCAN made most magnetic metals' net moments too large, a few by over half. A weak moment can be several times too large, and even a large one may not be real.", "Without a U, r²SCAN can turn an insulating sulfide or selenide with moments into a metal, as r²SCAN did GaV₄S₈ in our tests, though most such metals had no gap in HSE06 either."], "caution": "Some of these results are doubtful; see the notes after them.", "values": {"magnetic_order": "ferrimagnetic", "kind_of_order_is_decided_in_this_method": false, "net_moment_μB_per_formula_unit": 3.82, "magnetisation_T": 0.15, "site_moments_μB": {"Mn": [3.84, -3.98], "S2": [0.02, -0.05]}, "spin_polarisation_at_fermi_level_percent": 37, "list_of_orders": [{"order": "parallel spins", "energy_meV_per_magnetic_atom": 0}, {"order": "spins opposed in none of the Mn–Mn pairs at 3.63 Å, none at 6.29 Å and all at 6.85 Å", "energy_meV_per_magnetic_atom": 7.9}, {"order": "the ground state's order (spins opposed in 2/3 of the Mn–Mn pairs at 3.63 Å, 2/3 at 6.29 Å and 2/3 at 6.85 Å)", "energy_meV_per_magnetic_atom": 7.9}, {"order": "spins opposed in 2/3 of the Mn–Mn pairs at 3.63 Å, 2/3 at 6.29 Å and 1/3 at 6.85 Å", "energy_meV_per_magnetic_atom": 11.7}]}, "structure": {"cell": {"a": 7.274, "c": 19.513}, "sites": [["Na", "3a", 0, 0, 0], ["Na", "9e", 0.5, 0, 0], ["Mn", "9d", 0.5, 0, 0.5], ["Ti", "3b", 0, 0, 0.5], ["S", "6c", 0, 0, 0.2331], ["S", "18h", 0.1627, 0.8373, 0.5699]], "relaxed_in": "r²SCAN", "starting_structure": "a calculated one from the Alexandria database"}, "ground_state": {"method": "r²SCAN", "program": "dft", "energy_above_hull_meV_per_atom": 14}, "notes_on_the_results": {"notes": ["By their coarse meshes of k-points, the list's energies can be several meV off.", "The magnetic order is undecided, since the lowest states are too close to rank with confidence. One of them has opposed spins and no net moment, and the values are for another. Spins are opposed in 2/3 of the Mn–Mn pairs at 3.64 Å.", "This is the lowest state found from nine collinear starts. The list's distances and energies, per Mn, are from rougher runs with fewer k-points, on the structure relaxed from parallel spins. With the two compared states relaxed and with the full k-points, this state lies 23 meV per Mn below parallel spins. The list leaves out further states, from +64 up.", "In its magnetic order, a distortion strains the crystal by up to 2.0% and shifts atoms by up to 0.07 Å, which is averaged out in the structure that is given. Before that averaging, 2/3 of Mn has 6 S (2 at 2.41, 2 at 2.49 and 2 at 2.60 Å) and 1/3 has 6 S (2 at 2.41 and 4 at 2.57 Å)."]}}